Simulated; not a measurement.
{"formula": "PdNb2O6", "space_group": "C2/c", "property": "phonon spectrum", "method": {"name": "harmonic phonons by finite displacements in r²SCAN", "program": "The DFT code for the forces and phonopy 4.13 for the interpolation, with our own scripts for the force constants and sums", "known_error": "In our tests of r²SCAN on insulators without moments, the highest optical frequency at Γ, without any longitudinal shift, was typically 1.3% from the measured one (91 crystals) and the entropy at 298 K 1.2% (62), with nine in ten within about 6 and 4%, but one soft polar mode was 30% too low."}, "notes": ["The force constants are from frozen waves at 6 distinct wavevectors, on a superlattice that is at least 9 Å across.", "The LO–TO splitting is from Born charges and ε∞ found by perturbation theory with r²SCAN.", "The optical frequencies at Γ are without the shift of the longitudinal modes.", "On a superlattice under 10 Å across the displacements may be off by 5% or more, since it has few of the long waves on which they rest.", "The sums over the modes are given whether or not the crystal survives to each temperature, and leave out anharmonicity and thermal expansion.", "An instability between the calculated wavevectors could be missed, as could a weak one to a uniform strain.", "The Debye temperature is that of a Debye spectrum with the same mean frequency, and can lie far from the usual one, which rests on the sound waves.", "The dispersion's lines are in the reciprocal axes of the conventional cell, and run from Γ up to the wave that doubles the primitive cell. A point with * is interpolated, which is least sure for the lowest branches, and can make a real mode imaginary. At ζ = 0 the longitudinal modes have their shift for that direction. On a superlattice under 10 Å across, a low mode with * can be off by half or more, as one was in our test of HfVGe.", "Wavevectors q are in the reciprocal axes of the conventional cell.", "The remaining notes are on the crystal's structure and ground state.", "In our tests on compounds of Rh, Ir, Pd, Pt or Au with oxygen or a halogen, the gap in r²SCAN was typically 30 to 50% narrower than HSE06's, which may itself be too wide."], "structure": {"cell": {"a": 17.604, "b": 4.683, "c": 5.786, "beta": 99.63}, "sites": [["Pd", "4e", 0, -0.0001, 0.25], ["Nb", "8f", 0.1712, 0.2503, 0.1371], ["O", "8f", 0.0797, 0.0278, 0.0387], ["O", "8f", 0.1405, 0.487, 0.3521], ["O", "8f", 0.2243, 0.0362, 0.8543]], "relaxed_in": "r²SCAN", "starting_structure": "a calculated one from the Open Quantum Materials Database"}, "values": {"has_imaginary_modes": false, "highest_frequency_cm-1": 917, "optical_frequencies_at_gamma_cm-1": [91, 99, 107, 112, 125, 138, 147, 161, 184, 192, 199, 214, 216, 219, 227, 244, 249, 258, 266, 297, 312, 315, 325, 342, 345, 347, 356, 367, 375, 399, 410, 413, 426, 429, 436, 454, 457, 468, 474, 518, 534, 550, 563, 620, 630, 683, 691, 739, 778, 856, 894], "highest_longitudinal_frequency_at_gamma_cm-1": 916, "frequencies_at_zone_boundary_cm-1": {"q = (1, 0, 0)": [25, 56, 70, 70, 94, 102, 113, 117, 132, 172, 173, 176, 183, 194, 214, 217, 229, 231, 235, 247, 259, 264, 305, 310, 320, 339, 341, 344, 351, 370, 374, 376, 394, 415, 416, 427, 428, 442, 458, 466, 492, 500, 528, 545, 564, 623, 631, 672, 677, 748, 748, 775, 858, 893], "q = (1/2, 1/2, 0)": [66, 70, 89, 101, 124, 132, 134, 146, 166, 167, 171, 171, 194, 198, 208, 214, 233, 236, 248, 249, 270, 277, 277, 298, 308, 321, 333, 335, 352, 354, 365, 371, 392, 398, 416, 426, 453, 459, 461, 464, 495, 508, 510, 520, 570, 573, 593, 686, 687, 742, 750, 755, 899, 912], "q = (1/2, 1/2, 1/2)": [69, 81, 92, 113, 116, 117, 120, 125, 144, 162, 164, 179, 194, 200, 219, 227, 228, 229, 247, 249, 264, 266, 285, 289, 310, 318, 337, 338, 360, 364, 382, 383, 387, 394, 413, 417, 430, 434, 464, 474, 482, 491, 517, 541, 551, 575, 616, 627, 681, 689, 819, 823, 858, 862], "q = (1, 0, 1/2)": [79, 79, 101, 101, 114, 114, 147, 147, 172, 172, 180, 180, 194, 194, 209, 209, 226, 226, 239, 239, 264, 264, 299, 299, 322, 322, 329, 329, 351, 351, 379, 379, 402, 402, 426, 426, 439, 439, 469, 469, 493, 493, 529, 529, 557, 557, 630, 630, 689, 689, 840, 840, 869, 869], "q = (0, 0, 1/2)": [79, 79, 104, 104, 132, 132, 148, 148, 157, 157, 181, 181, 190, 190, 210, 210, 228, 228, 240, 240, 262, 262, 305, 305, 316, 316, 333, 333, 352, 352, 380, 380, 404, 404, 424, 424, 431, 431, 471, 471, 489, 489, 535, 535, 586, 586, 610, 610, 687, 687, 833, 833, 878, 878]}, "dispersion_cm-1": {"(ζ, 0, 0)": {"ζ = 0": [0, 0, 0, 94, 99, 107, 112, 125, 138, 152, 161, 184, 192, 199, 216, 218, 219, 234, 244, 249, 258, 266, 298, 312, 325, 333, 342, 345, 347, 367, 375, 378, 399, 410, 413, 428, 429, 436, 457, 468, 474, 518, 530, 550, 563, 620, 630, 669, 683, 737, 754, 778, 856, 894], "ζ = 1/2*": [15, 34, 57, 85, 86, 101, 112, 131, 137, 153, 173, 182, 188, 193, 214, 218, 223, 232, 245, 246, 258, 265, 302, 311, 322, 335, 345, 345, 348, 369, 375, 376, 396, 413, 414, 428, 428, 439, 457, 467, 480, 512, 529, 548, 564, 621, 630, 670, 680, 740, 752, 777, 857, 893], "ζ = 1": [25, 56, 70, 70, 94, 102, 113, 117, 132, 172, 173, 176, 183, 194, 214, 217, 229, 231, 235, 247, 259, 264, 305, 310, 320, 339, 341, 344, 351, 370, 374, 376, 394, 415, 416, 427, 428, 442, 458, 466, 492, 500, 528, 545, 564, 623, 631, 672, 677, 748, 748, 775, 858, 893]}, "(0, ζ, 0)": {"ζ = 0": [0, 0, 0, 91, 99, 107, 112, 125, 138, 147, 161, 184, 192, 199, 214, 216, 227, 244, 249, 258, 262, 297, 312, 315, 320, 338, 342, 345, 351, 356, 367, 375, 400, 410, 413, 426, 436, 439, 454, 468, 474, 517, 534, 550, 563, 581, 630, 683, 691, 710, 739, 778, 894, 916], "ζ = 1/2*": [67, 72, 88, 101, 119, 134, 141, 147, 164, 166, 167, 171, 191, 199, 209, 213, 234, 239, 244, 249, 272, 276, 280, 293, 312, 320, 332, 336, 351, 355, 365, 371, 394, 398, 412, 428, 454, 455, 463, 465, 497, 504, 509, 522, 570, 572, 595, 686, 687, 742, 750, 755, 899, 912], "ζ = 1": [25, 56, 70, 70, 94, 102, 113, 117, 132, 172, 173, 176, 183, 194, 214, 217, 229, 231, 235, 247, 259, 264, 305, 310, 320, 339, 341, 344, 351, 370, 374, 376, 394, 415, 416, 427, 428, 442, 458, 466, 492, 500, 528, 545, 564, 623, 631, 672, 677, 748, 748, 775, 858, 893]}, "(0, 0, ζ)": {"ζ = 0": [0, 0, 0, 99, 99, 107, 112, 125, 138, 152, 161, 184, 192, 199, 216, 216, 219, 244, 246, 249, 258, 266, 312, 314, 325, 342, 345, 347, 353, 367, 372, 375, 399, 410, 413, 429, 430, 436, 457, 468, 474, 498, 518, 550, 563, 589, 620, 630, 683, 737, 778, 836, 856, 894], "ζ = 1/4*": [46, 54, 94, 99, 106, 121, 136, 142, 144, 155, 164, 165, 195, 199, 209, 214, 228, 242, 242, 251, 254, 261, 308, 318, 321, 328, 336, 340, 355, 359, 367, 388, 395, 409, 415, 429, 431, 434, 464, 471, 474, 500, 526, 550, 563, 594, 613, 637, 646, 741, 786, 853, 856, 891], "ζ = 1/2": [79, 79, 104, 104, 132, 132, 148, 148, 157, 157, 181, 181, 190, 190, 210, 210, 228, 228, 240, 240, 262, 262, 305, 305, 316, 316, 333, 333, 352, 352, 380, 380, 404, 404, 424, 424, 431, 431, 471, 471, 489, 489, 535, 535, 586, 586, 610, 610, 687, 687, 833, 833, 878, 878]}}, "density_of_states": {"bin_width_cm-1": 50, "percent_of_modes": [1, 6, 9, 10, 11, 6, 10, 9, 8, 7, 5, 4, 3, 3, 2, 2, 2, 3, 0]}, "mean_frequency_cm-1": 367, "mean_frequency_by_element_cm-1": {"Pd": 187, "Nb": 243, "O": 438}, "debye_temperature_of_the_mean_frequency_K": 703, "widest_gap_cm-1": 0, "zero_point_energy_meV_per_atom": 68.2, "vibrational_free_energy_meV_per_atom": {"50 K": 68, "100 K": 67, "200 K": 58, "298 K": 42, "600 K": -43, "1000 K": -210}, "vibrational_entropy_J_per_K_mol_atoms": {"50 K": 1.2, "100 K": 4.5, "200 K": 12.3, "298 K": 19.0, "600 K": 33.9, "1000 K": 46.0}, "isochoric_heat_capacity_J_per_K_mol_atoms": {"50 K": 2.6, "100 K": 7.5, "200 K": 15.0, "298 K": 18.9, "600 K": 23.0, "1000 K": 24.2}, "isochoric_specific_heat_at_298_K_J_per_g_K": 0.438, "mean_on_site_force_constant_N_per_m": {"Pd": 324, "Nb": 461, "O": 219}, "rms_displacement_along_one_axis_at_298_K_Å": {"Pd": 0.08, "Nb": 0.069, "O": 0.087}, "rms_displacement_along_one_axis_at_0_K_Å": {"Pd": 0.036, "Nb": 0.033, "O": 0.056}, "rms_displacement_by_axis_at_298_K_Å": {"Pd": {"a": 0.075, "b": 0.099, "c": 0.061}, "Nb": {"a": 0.072, "b": 0.071, "c": 0.064}, "O": {"a": 0.088, "b": 0.094, "c": 0.078}}}, "ground_state": {"method": "r²SCAN", "program": "dft", "energy_above_hull_meV_per_atom": 67, "magnetic_order": "none"}, "notes_on_the_results": {"notes": ["The zone's boundary is listed only where a wave doubles the cell. The softest mode there has 67% of its kinetic energy on Nb and 33% on O, and moves the atoms mostly along b.", "The spectrum has no gap wider than 6 cm⁻¹."]}, "run_times": {"this_property": ["r²SCAN single point (18 atoms, 120 k-points): 43 s on 4 vCPUs (Intel Xeon).", "r²SCAN single point, 127 runs: from 7 s (18 atoms, 120 k-points) to 99 s (36 atoms, 60 k-points) on 16 vCPUs, summing to 78 min.", "r²SCAN DFPT permittivity and Born charges with their ground state (18 atoms, 120 k-points, further k-points of its own for the field's response): 58 s on 16 vCPUs (Intel Xeon).", "phonopy, phonon spectrum and thermal properties from given force constants (18 atoms): 7 s on 4 vCPUs (AMD EPYC).", "phonopy, phonon density of states from given force constants (18 atoms): 4 s on 4 vCPUs (AMD EPYC).", "phonopy, phonon dispersion from given force constants (18 atoms): 1 s on 4 vCPUs (AMD EPYC).", "Together these used 21 vCPU-hours."]}}